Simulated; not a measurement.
{"formula": "CuNpCl6", "space_group": "C2/m", "property": "band gap", "method": {"name": "HSE06, without phonons or spin–orbit coupling", "program": "dft", "known_error": "We have no test on such magnets, and in our tests on four magnetic dioxides of actinides HSE06 missed the measured gap by 0.3 eV on average."}, "notes": ["The least direct gap is taken within one spin.", "Excitations within a partly filled d shell can absorb light far below this gap.", "Spin–orbit coupling, which is left out, splits a partly filled f shell, and may change this gap markedly.", "Coordinates of k are in the reciprocal axes of the conventional cell.", "The remaining notes are on the crystal's structure and ground state.", "r²SCAN binds monovalent Cu in halides too weakly against divalent Cu and the metal, by 0.3 to 0.5 eV for each Cu atom in our tests against measurement. So it makes the real CuCl, CuBr and CuI unstable, and halides with less Cu too stable.", "A partly filled 5f shell has several states in r²SCAN, and a calculation can end in one that is up to 0.1 eV per atom above the lowest, with another gap and another ranking of the magnetic orders.", "The ground state's moments on neptunium are the spins alone, without the orbital moments that spin–orbit coupling brings. The real moments on neptunium, and their order, may be quite different, or they may vanish.", "r²SCAN puts the filled 5f levels of neptunium too high and the empty ones too low, so the real gap may be much wider than r²SCAN's, as it was by 1.5 to 2 eV in our tests of three dioxides.", "r²SCAN+rVV10 can choose the wrong magnetic order, or give one to a crystal that really has none."], "caution": "Some of these results are doubtful; see the notes after them.", "values": {"band_gap_eV": 2.5, "gap_type": "indirect, but nearly direct", "valence_top_at": "Γ", "conduction_bottom_at": "zone-boundary point k = (0, 1, 0.5)", "least_direct_gap_eV": 2.53, "least_direct_gap_at": "zone-boundary point k = (0, 1, 0.5)", "band_gap_with_spin_orbit_eV": null}, "structure": {"cell": {"a": 6.425, "b": 10.627, "c": 6.425, "beta": 111.05}, "sites": [["Cu", "2a", 0, 0, 0], ["Np", "2d", 0, 0.5, 0.5], ["Cl", "4i", 0.2648, 0, 0.743], ["Cl", "8j", 0.2157, 0.1585, 0.2243]], "relaxed_in": "r²SCAN+rVV10", "starting_structure": "a calculated one from the Alexandria database"}, "ground_state": {"method": "r²SCAN+rVV10", "program": "dft", "energy_above_hull_meV_per_atom": 31, "band_gap_eV": 0.75, "band_gap_with_spin_orbit_eV": 0.63, "magnetic_order": "ferrimagnetic"}, "notes_on_the_results": {"notes": ["Both edges belong to the majority spin.", "HSE06's state is the lower of two that were found with the d or f orbitals filled differently, by 17 meV per atom.", "HSE06 with spin–orbit coupling isn't set up here for magnets. The change that the coupling makes in r²SCAN+rVV10 would leave a gap of 2.38 eV, but what it does to this partly filled shell there needn't hold in HSE06."]}, "run_times": {"this_property": ["HSE06 single point with band energies, 2 runs (8 atoms, 36 k-points, bands at 8 k-points, spin-polarised): 3.4 to 13 min each on 16 vCPUs (Intel Xeon).", "PBEsol+U single point, 2 runs (8 atoms, 18 k-points, spin-polarised): 8 to 21 s each on 4 vCPUs (Intel Xeon).", "PBEsol+U search for the lowest filling of the orbitals (8 atoms, 18 k-points, spin-polarised, light settings): 24 s on 4 vCPUs (Intel Xeon).", "Together these used 4.4 vCPU-hours."]}}